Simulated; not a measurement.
{"formula": "La8Sn5Sb", "space_group": "I-4", "property": "relaxed structure and formation energy", "method": {"name": "r²SCAN", "program": "dft", "known_error": "On alloys and other crystals with few anions or none in our tests, it missed measured formation enthalpies by 0.05 eV per atom and volumes by 1.5% on average. Its competing phases and elements may have used any of our builds. Put on one zero, their energies agreed within 0.13 meV per atom in nine of ten, but about one magnetic run in fifty ended in another state."}, "notes": ["A learned potential took the relaxation's first steps, and DFT finished it. No distortion of lower symmetry was looked for, except any that an order of spins or orbitals brings, so the crystal may be unstable against one.", "The values with spin–orbit coupling rest on a further run, with no atom moved. All the others leave it out.", "The hull is built from a list of measured and predicted phases of these elements, in the same method. Most of those were relaxed by a learned potential and then loosely by DFT, which in a few left the potential's cell as it was.", "The states at the Fermi level are averaged over about 0.1 eV.", "A label such as La1 counts that element's sites, in the structure's order.", "The formation energy is relative to double hcp La, grey Sn and rhombohedral Sb.", "Our list of phases has no other structure of this formula, so none was compared.", "r²SCAN puts grey tin, the reference for Sn, about 0.1 eV per atom too far below white tin, the metal (against the real difference in Mehl et al., arXiv:2010.07168). So a metal's formation energy can be about 0.1 eV too high for each Sn atom, as our fit to measured intermetallics also finds, with a wide scatter. That changes its energy above the hull only where elemental Sn is a competing phase."], "structure": {"cell": {"a": 9.828, "c": 9.819}, "sites": [["La", "8g", 0.0695, 0.319, 0.9433], ["La", "8g", 0.0708, 0.1801, 0.3054], ["Sn", "2a", 0, 0, 0], ["Sn", "8g", 0.1255, 0.2493, 0.6246], ["Sb", "2c", 0, 0.5, 0.25]], "relaxed_in": "r²SCAN", "before_relaxation": {"source": "a calculated one from the Alexandria database", "space_group": "I-4", "cell": {"a": 9.798, "c": 9.783}, "sites": [["La", "8g", 0.0703, 0.3204, 0.9448], ["La", "8g", 0.0716, 0.1797, 0.3041], ["Sn", "2a", 0, 0, 0], ["Sn", "8g", 0.1253, 0.2493, 0.6247], ["Sb", "2c", 0, 0.5, 0.25]]}}, "values": {"formation_energy_eV_per_atom": -0.997, "energy_above_hull_meV_per_atom": 2, "cohesive_energy_eV_per_atom": 4.59, "band_gap_eV": 0.0, "states_at_fermi_level_per_eV_per_atom": 0.87, "unenhanced_sommerfeld_coefficient_mJ_per_K2_per_mol_of_atoms": 2.05, "density_g_per_cm3": 6.4, "volume_Å3_per_atom": 33.87, "magnetic_order": "none", "formation_energy_with_spin_orbit_eV_per_atom": -1.002, "band_gap_with_spin_orbit_eV": 0.0, "states_at_fermi_level_with_spin_orbit_per_eV_per_atom": 0.87, "dimensions_of_bonding": 3, "is_polar": false, "nearest_neighbours_Å": {"La–Sn": 3.25, "La–Sb": 3.27}, "neighbours": {"La1": "5 Sn at 3.25 to 3.56 Å, 1 Sb at 3.56 Å and 3 La (1 at 3.79 and 2 at 3.81 Å)", "La2": "5 Sn at 3.25 to 3.55 Å, 1 Sb at 3.27 Å and 3 La (1 at 3.79, 1 at 3.80 and 1 at 3.81 Å)", "Sn1": "8 La (4 at 3.26 and 4 at 3.55 Å)", "Sn2": "8 La at 3.25 to 3.56 Å", "Sb": "8 La (4 at 3.27 and 4 at 3.56 Å)"}, "lowest_mixture_of_other_formulas": [{"formula": "La4Sn3", "space_group": "I-43d", "share_of_atoms": 0.833, "formation_energy_eV_per_atom": -0.931, "structure_is_by_analogy": true}, {"formula": "LaSb", "space_group": "Fm-3m", "share_of_atoms": 0.095, "formation_energy_eV_per_atom": -1.534, "structure_is_from": "the Materials Project"}, {"formula": "La2Sb", "space_group": "I4/mmm", "share_of_atoms": 0.071, "formation_energy_eV_per_atom": -1.083, "structure_is_from": "the Materials Project"}], "energy_above_that_mixture_meV_per_atom": 2}, "notes_on_the_results": {"notes": ["The relaxed crystal is itself among the listed phases, one from Alexandria.", "No lower state came from starting with parallel spins."]}, "run_times": {"relaxation_and_ground_state": ["The learned potential PET-MAD, first guess at the structure, which DFT may not use (14 atoms): 16 s on 4 vCPUs (AMD EPYC).", "r²SCAN single point, 2 runs (14 atoms): 27 s (96 k-points, light settings) and 58 s (3×3×3 k-mesh, spin-polarised) on 4 vCPUs (AMD EPYC).", "r²SCAN single point, 3 runs (14 atoms): from 17 s to 22 s (both of those: 96 k-points, spin-polarised, light settings) on 16 vCPUs (AMD EPYC), summing to 60 s.", "r²SCAN relaxation (14 atoms, 96 k-points, 5 steps): 21 s on 16 vCPUs (AMD EPYC).", "r²SCAN single point with band energies (14 atoms, 96 k-points, bands at 89 k-points): 30 s on 16 vCPUs (AMD EPYC).", "r²SCAN single point with density of states (14 atoms, 45 k-points, 360-point k-mesh for the density of states): 20 s on 16 vCPUs (AMD EPYC).", "r²SCAN+SOC single point with density of states (14 atoms, 45 k-points, 360-point k-mesh for the density of states): 63 s on 16 vCPUs (AMD EPYC).", "Together these used 58 vCPU-minutes."]}}